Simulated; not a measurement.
{"formula": "SrThBr6", "space_group": "C2/m", "property": "refractive index and optical absorption", "method": {"name": "r²SCAN+rVV10 by independent particles, moved to HSE06's gap, without excitons, local fields, phonons or spin–orbit coupling", "program": "dft", "known_error": "In our tests on 54 crystals with direct gaps over 1.2 eV, it missed the refractive index measured below the gap by 3% on average, while Abbe numbers were about a quarter too high, and absorption near the edge was often only half the measured."}, "notes": ["Local fields would lower the index and the absorption most for light polarised perpendicular to its layers. In our tests on four layered semiconductors, that index less the one within the layers was 0.2 to 0.6 too high, so a large birefringence may be half the real one, and a small one many times too small or of the wrong sign.", "The onsets rest on HSE06's gap, which is too narrow in such halides, and leave out excitons, which lower a real edge and so take back part of that error. In our tests on five, that gap lay from 1.5 eV under the measured edge of absorption to 0.3 above it.", "Coordinates of k are in the reciprocal axes of the conventional cell.", "The remaining notes are on the crystal's structure and ground state.", "The gap of a halide in r²SCAN+rVV10 is typically 25 to 35% too narrow, by our tests.", "With spin–orbit coupling a gap in r²SCAN+rVV10 is usually too narrow, so it needn't be nearer the real one than the gap without."], "caution": "Some of these results are doubtful; see the notes after them.", "values": {"refractive_index_at_long_wavelengths": 1.82, "electronic_permittivity": 3.32, "refractive_index_at_589_nm": 1.86, "refractive_index_at_589_nm_by_polarisation": {"along b": 1.84, "at 13° from c": 1.87, "at 29° from a": 1.87}, "birefringence_at_long_wavelengths": 0.031, "birefringence_at_589_nm": 0.033, "abbe_number": 28, "onset_of_direct_absorption_at_1_per_μm_eV": 5.17, "onset_above_band_gap_eV": 0.16, "onset_of_direct_absorption_at_10_per_μm_eV": 5.29, "direct_absorption_at_589_nm_per_μm": 0, "efficiency_of_an_ideal_solar_cell_0.5_μm_thick_by_direct_absorption_percent": 0.0}, "structure": {"cell": {"a": 7.339, "b": 11.673, "c": 7.272, "beta": 106.02}, "sites": [["Sr", "2a", 0, 0, 0], ["Th", "2d", 0, 0.5, 0.5], ["Br", "4i", 0.2409, 0, 0.7238], ["Br", "8j", 0.2243, 0.3319, 0.7454]], "relaxed_in": "r²SCAN+rVV10", "starting_structure": "a calculated one from the Alexandria database"}, "ground_state": {"method": "r²SCAN+rVV10", "program": "dft", "energy_above_hull_meV_per_atom": 69, "magnetic_order": "none"}, "notes_on_the_results": {"notes": ["Every transition is moved up by 0.80 eV, which makes the least direct gap 5.13 eV, as in HSE06. The band gap in HSE06 is 5.00 eV, and without phonons nothing is absorbed between the two.", "The transition across r²SCAN+rVV10's least direct gap, at a point near k = (0.3, 0.99, −0.44), is forbidden or nearly so: its Kane energy 2|p|²/m is under 0.01 eV. The first transition at that point whose mean Kane energy is 1 eV or more lies 1.22 eV higher.", "Some polarisation reaches 1 per μm at 5.15 eV, and at 5.25 eV all of them do, a spread of 0.09 eV. The first polarisation lies at 26° from a and the last at 41° from c, 89° apart.", "Up to 12 eV, the mean ε₂, smoothed by 0.1 eV, has peaks of 2.7 at 5.6 eV, 5.7 at 6.3 eV and 4.7 at 9.2 eV.", "Spin–orbit coupling, which is left out, narrows the least direct gap by 0.06 eV, and may move the onsets by as much.", "The remaining notes are on the crystal's structure and ground state.", "Another structure of this formula, one from the Materials Project in space group Pmma, lies 36 meV per atom below the crystal."]}, "run_times": {"this_property": ["HSE06 single point with band energies (8 atoms, 3×3×3 k-mesh, bands at 10 k-points): 9 s on 16 vCPUs (Intel Xeon).", "r²SCAN+rVV10 single point with independent-particle optics (8 atoms, 63 k-points, 100 bands, k·p interpolation between the k-points): 87 s on 4 vCPUs (Intel Xeon).", "r²SCAN+rVV10 single point with independent-particle optics (8 atoms, 63 k-points, 1 k-point for the optics, 41 empty bands): 40 s on 4 vCPUs (Intel Xeon).", "Together these used 11 vCPU-minutes."]}}